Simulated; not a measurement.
{"formula": "Cs2Y2ZrS6", "space_group": "C2/m", "property": "Bader charges", "method": {"name": "r²SCAN+rVV10, with Bader's analysis of the density", "program": "our DFT code", "known_error": "In our tests on over 100 crystals, our DFT code's and VASP's mean charges of an element differed by 0.01 e in the median, and by about 0.3 e at most, in perchlorates, where our DFT code's match a calculation with all the electrons."}, "notes": ["A Bader charge is not an oxidation state: in a salt it's usually smaller, and in an alloy it also counts how the atoms share the space.", "Our own script averages the atoms' charges, and gives any maximum of the density on a bond between two like atoms of a non-metal or metalloid to those atoms.", "The remaining notes are on the crystal's structure and ground state.", "The gap in r²SCAN+rVV10 is typically 20 to 30% too narrow, by our tests."], "structure": {"cell": {"a": 6.801, "b": 11.728, "c": 8.485, "beta": 105.97}, "sites": [["Cs", "4g", 0, 0.1694, 0], ["Y", "4h", 0, 0.3333, 0.5], ["Zr", "2c", 0, 0, 0.5], ["S", "4i", 0.2556, 0, 0.3226], ["S", "8j", 0.2203, 0.1583, 0.6784]], "relaxed_in": "r²SCAN+rVV10", "starting_structure": "a calculated one from the Alexandria database"}, "values": {"mean_charges_e": {"Cs": 0.82, "Y": 2.03, "Zr": 2.24, "S": -1.32}, "mean_basin_volumes_Å3": {"Cs": 36.5, "Y": 14.4, "Zr": 12.6, "S": 32.6}}, "ground_state": {"method": "r²SCAN+rVV10", "program": "our DFT code", "energy_above_hull_meV_per_atom": 0, "magnetic_order": "none"}, "notes_on_the_results": {"notes": ["The basins leave out 5% of the cell, where the density is under 0.001 electrons per bohr³."]}, "run_times": {"this_property": ["Our DFT code, r²SCAN+rVV10 single point with Bader charges (11 atoms, 135 k-points): 9 s on 16 vCPUs (Intel Xeon)."]}}